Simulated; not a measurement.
{"formula": "La2AlSn2", "space_group": "C2/m", "property": "orbital make-up of the electronic states", "method": {"name": "r²SCAN, with Löwdin's projections of the states", "program": "our DFT code", "known_error": "In our tests on 61 crystals, our DFT code and VASP agreed within 0.05 eV on a centre and 1 point on a share nine times in ten, but another choice of orbitals often changes a share by 10 to 60% of itself, and typically moves a centre by 0.1 eV, or by 0.3 for an early metal's d and 0.7 for a metal's p."}, "notes": ["Our DFT code projects the states on free atoms' orbitals, made orthogonal by Löwdin's method, and our own script averages over energy, so counts and shares are approximate.", "A shell's centre is the mean energy of the middle 80% of its filled states, over all its element's atoms, and its marks are the means around their 10% and 90% points. Its count includes its share of the bonds, so a formally empty shell has one too.", "Energies are from the Fermi level, and states are counted down to −12 eV, or −17 for La 5d, Al 3p, Sn 5s and Sn 5p. A shell may have gaps between its marks, so its centre is a mean and needn't be a level. Weight in a distant band can pull a mark far out, and the centre too.", "Densities of states are of both spins, and are converged to about 5%, except beside narrow peaks and in dips. Those at the Fermi level are averaged over about 0.1 eV, so beside a steep edge they take in its tail.", "The rest of the states lies in shells that aren't named, such as most elements' outer s, or in no orbital, as between the atoms. Most metals' empty p shells aren't projected on, so their neighbours' counts and shares take in part of that weight.", "The d shell of La is wide enough to take in part of the neighbours' states, so its weight in the filled states and at the Fermi level can be too high.", "The f shell of La is empty in the free atom, so its count is mixed in from other states, and its weight in the filled states and at the Fermi level depends much on the projection.", "These states are calculated without spin–orbit coupling, which would split Sn 5p."], "structure": {"cell": {"a": 12.029, "b": 4.572, "c": 11.809, "beta": 114.9}, "sites": [["La", "4i", 0.0929, 0, 0.4073], ["La", "4i", 0.3008, 0, 0.8497], ["Al", "4i", 0.4555, 0, 0.2079], ["Sn", "4i", 0.0621, 0, 0.9203], ["Sn", "4i", 0.3497, 0, 0.3675]], "relaxed_in": "r²SCAN", "starting_structure": "a calculated one from the Alexandria database"}, "values": {"filled_shells": {"La 5d": {"electrons_per_atom": 2.2, "centre_eV": -1.77, "lower_mark_eV": -6.0, "upper_mark_eV": -0.3}, "La 4f": {"electrons_per_atom": 0.1, "centre_eV": -1.37, "lower_mark_eV": -4.4, "upper_mark_eV": -0.2}, "Al 3p": {"electrons_per_atom": 2.1, "centre_eV": -2.85, "lower_mark_eV": -7.7, "upper_mark_eV": -0.8}, "Sn 5s": {"electrons_per_atom": 1.3, "centre_eV": -7.57, "lower_mark_eV": -9.2, "upper_mark_eV": -4.3}, "Sn 5p": {"electrons_per_atom": 2.8, "centre_eV": -2.3, "lower_mark_eV": -5.0, "upper_mark_eV": -0.8}}, "states_at_the_fermi_level_per_eV_per_atom": 0.28, "mean_states_per_eV_per_atom_in_ranges_from_the_fermi_level": {"−1.5 to 0 eV": 0.58, "−0.3 to 0 eV": 0.44, "0 to 0.3 eV": 0.4, "0 to 1.5 eV": 0.71}, "shares_at_the_fermi_level_percent": {"La 5d": 57, "Sn 5p": 22, "La 4f": 7, "Al 3p": 6, "Sn 5s": 2, "the rest": 6}, "states_at_the_fermi_level_per_eV_per_atom_of_its_element": {"La 5d": 0.41, "La 4f": 0.049, "Al 3p": 0.091, "Sn 5s": 0.012, "Sn 5p": 0.16}}, "ground_state": {"method": "r²SCAN", "program": "our DFT code", "energy_above_hull_meV_per_atom": 26, "magnetic_order": "none"}, "notes_on_the_results": {"notes": ["Within 1.5 eV of the Fermi level the density of states, per eV and atom and averaged over about 0.1 eV, is highest (1.40) at the upper end of that range. Within 1.5 eV of the Fermi level it is lowest (0.28) at the Fermi level."]}, "run_times": {"this_property": ["Our DFT code, r²SCAN single point with density of states (10 atoms, 9×9×9 k-mesh, 16×16×16 k-mesh for the density of states): 2.0 min on 16 vCPUs (AMD EPYC)."]}}